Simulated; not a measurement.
{"formula": "HfCrGe", "space_group": "Pnma", "property": "altermagnetism and spin splitting", "method": {"name": "r²SCAN", "program": "dft", "known_error": "Its classing of a given order agreed with a second analysis for all 137 antiferromagnets in our tests, so it is as sure as the calculated order and structure."}, "notes": ["In the calculated order, spins are opposed in all of the Cr–Cr pairs at 2.72 Å and in none at 3.74 Å. The real crystal's pattern can be another.", "The values leave out spin–orbit coupling.", "The remaining notes are on the crystal's structure and ground state.", "r²SCAN puts the magnetic metals Cr, Fe and Co too low in energy beside many of their compounds, so one that has been made can seem unstable, most of all where that element is among its competing phases.", "r²SCAN can give a metal moments that are too large, or that the real one lacks, and can choose the wrong order.", "r²SCAN's large moments on Cr made several metals' volumes over 5% too large in our tests."], "caution": "The crystal's structure or ground state is in some doubt; see the notes after the results.", "values": {"is_altermagnet": false, "largest_spin_moment_within_a_sphere_μB": 2.83, "best_other_order_less_best_altermagnet_meV_per_magnetic_atom": -197}, "structure": {"cell": {"a": 6.71, "b": 3.737, "c": 7.973}, "sites": [["Hf", "4c", 0.036, 0.25, 0.1695], ["Cr", "4c", 0.1304, 0.25, 0.5581], ["Ge", "4c", 0.2587, 0.25, 0.8621]], "relaxed_in": "r²SCAN", "starting_structure": "a calculated one from the Alexandria database"}, "ground_state": {"method": "r²SCAN", "program": "dft", "energy_above_hull_meV_per_atom": 12, "magnetic_order": "antiferromagnetic"}, "notes_on_the_results": {"notes": ["It isn't an altermagnet, since an inversion takes one spin's atoms to the other's, which makes the two spins' bands the same at every k-point. Of the orders that were searched, the best altermagnet lies 197 meV per Cr higher. That compares the best order of each sort on the structure and k-points of the search's rougher runs, and so leaves out what each gains by relaxing.", "The remaining notes are on the crystal's structure and ground state.", "The crystal lies 12 meV per atom above another structure of this formula, one from our own calculations in space group I4/mmm."]}}